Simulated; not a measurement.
{"formula": "VFe", "space_group": "Pm-3m", "property": "magnetocrystalline anisotropy and orbital moments", "method": {"name": "r²SCAN with spin–orbit coupling, by second variation with a local stand-in for r²SCAN's exchange–correlation kernel in the spins' response", "program": "dft", "known_error": "We haven't tested its orbital moments against measurements."}, "notes": ["In the calculated order, spins are opposed in all of the Fe–V pairs at 2.54 Å and in none of the Fe–Fe pairs at 2.94 Å. The real crystal's pattern can be another.", "Orbital moments are means over a site's atoms, within atomic spheres, in second variation, and positive where parallel to the atom's spin.", "The finest k-mesh has 1,458 points, with 29 empty bands and a smearing of 0.1 eV.", "The remaining notes are on the crystal's structure and ground state.", "r²SCAN puts the magnetic metals Cr, Fe and Co too low in energy beside many of their compounds, so one that has been made can seem unstable, most of all where that element is among its competing phases.", "r²SCAN can give a metal moments that are too large, or that the real one lacks, and can choose the wrong order."], "caution": "The crystal's structure or ground state is in some doubt; see the notes after the results.", "structure": {"cell": {"a": 2.935}, "sites": [["V", "1a", 0, 0, 0], ["Fe", "1b", 0.5, 0.5, 0.5]], "relaxed_in": "r²SCAN", "starting_structure": "a measured one from the Crystallography Open Database"}, "values": {"anisotropy_constant_MJ_per_m3": null, "spin_magnetisation_T": 0.37, "orbital_moments_μB": {"spins along a": {"V": -0.024, "Fe": 0.038}}}, "measured": ["Measured: net moment 0.41 μB/atom (roughly).", "Measured: saturation moment per atom 0.49 μB (CuZn type, 0 K, ordered state)."], "ground_state": {"method": "r²SCAN", "program": "dft", "energy_above_hull_meV_per_atom": 55, "magnetic_order": "ferrimagnetic"}, "notes_on_the_results": {"notes": ["Spin–orbit coupling is added to the collinear state by second variation. In r²SCAN the spin moments within atomic spheres are V −1.30, Fe 2.45 μB.", "The crystal and its order are cubic, so to second order in the coupling no direction is favoured. The fourth-order constant that is left isn't calculated. In a metal it is usually some hundredths of a MJ/m³, but can be much more where an atom has a large orbital moment.", "The remaining notes are on the crystal's structure and ground state.", "Learned potentials relaxed some other structures of this formula and put them higher, and DFT didn't calculate them, so one may still be lower."]}, "run_times": {"this_property": ["r²SCAN single point with force-theorem magnetic anisotropy (2 atoms, 1,458 k-points, spin-polarised): 9 s on 4 vCPUs (AMD EPYC)."]}}